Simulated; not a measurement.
{"subject": "Segregation of Si to the coincidence interface of Mo(110) with bcc Ta(110)", "series": ["Guests at the coincidence interface of Mo(110) with bcc Ta(110), in which the guest changes", "Si at the interfaces of Mo (bcc), in which the other material or the faces that meet changes"], "method": "Plane-wave PAW r²SCAN, at a cutoff of 450 eV, with no spin–orbit coupling, zero-point energy or entropy. The periodic cell has 87 sites and one guest for every 0.63 nm² of the interface, 8.2 Å from its images. Its size is fixed, and its second interface, whose atoms are held, is 13.6 Å away across the Mo. The learned potential PET-MAD proposed forms at the interface from 86 starts. r²SCAN relaxed 6 of those forms, mostly the likeliest to be lowest. The perfect crystal, in a cell of 128 sites, was searched likewise. The starts had the guest both on sites and in holes, and an atom that it replaces goes to the perfect crystal. The interface has more symmetry than the whole cell, so some of the forms that were relaxed may be near copies. Only the lowest of any that match is listed. A guest beside a vacancy wasn't tried, and a large one may lie lower there. Nor was it tried on the sites of the Ta or inside that, where it may lie lower. Relaxations ran to 0.015 eV/Å, looser than the program's default, on 6 k-points with a Gaussian smearing of 0.25 eV. Each energy is a single point on 38 k-points, at a smearing of 0.15 eV, with a search for lower electronic states, extrapolated to no smearing. In those the program solves a few k-points and interpolates to the rest, which isn't its default, and the search's trials take a coarser mesh. The other cells' meshes are about as dense. The other methods are such single points on r²SCAN's lowest structures, scaled to their own volume of Mo: PBEsol (300 eV, lengths × 0.9932) and RPBE (300 eV, lengths × 1.008). Neighbours are an element's atoms up to 1.25 times as far as its nearest. A segregation energy is a form's energy less that of the guest's lowest form in the perfect crystal, so a negative one means that the interface binds it. Whether the guest would dissolve or precipitate isn't tested.", "known_errors": "In our tests on 6 cases at interfaces, twice the area moved the lowest segregation energy by 0.04 eV on average (8% of the mean size, and at most 0.11 eV), and the change in the work of separation by 0.07 eV on average (8% of the mean size, and at most 0.18 eV). Harder searches on other potentials found a form over 0.05 eV lower, in the bulk or at the interface, in none of 20 random cases, and on the faces in 4 of 20. None of those tests had a compound wire or SiO2. ", "lab_check": "Too few measurements could be compared to pass or fail our segregation energies at interfaces. Against the only one, a loosely measured enthalpy at Al's interface with Al₂O₃, r²SCAN bound the guest too weakly, by 57% of the measured size.", "clean_interface": {"method": "r²SCAN", "surface_cells_of_wire_and_partner": [9, 8], "angle_between_their_shortest_lattice_vectors_deg": 19.5, "wire_strain_percent": 0, "partner_principal_strains_percent": [1.1, 1.1], "wire_thickness_A": 13.6, "partner_thickness_A": 9.3, "wire_atoms_in_a_full_layer": 9, "wire_atoms_added_at_the_interface": 1, "wires_outer_layers": [{"atoms": 1, "spacing_from_the_partners_first_layer_A": 0.08}, {"atoms": 9, "spacing_from_the_partners_first_layer_A": 2.32}], "pairs_across_the_interface": {"Mo-Ta": {"shortest_A": 2.66, "within_3.89_A": {"pairs_per_nm2": 64.9, "mean_A": 3.0}}}, "work_of_separation_J_m2": 5.29, "parted_face": "The faces keep the interface's own arrangement or number of atoms, so they aren't both perfect.", "work_of_adhesion_against_a_perfect_face_J_m2": 5.01, "work_of_parting_one_layer_within_the_wire_J_m2": 6.02, "found_by": "learned potentials' searches over translations and the number of the wire's atoms, with the lowest forms relaxed in r²SCAN. The orientation and termination were chosen, and the interface was kept sharp."}, "doubts": ["Some of these results are doubtful; see the notes after them."], "in_the_perfect_crystal": [{"form": "in place of Mo", "r²SCAN": {"site_without_the_guest": {"neighbours": "14 Mo at a mean 2.91 Å", "Voronoi_volume_A3": 15.6}, "guest_to_neighbours_A": {"Mo": [2.74, 2.74, 2.74, 2.74, 2.74, 2.74, 2.74, 2.74, 3.11, 3.11, 3.11, 3.11, 3.11, 3.11]}, "guest_Voronoi_volume_A3": 15.6, "largest_move_of_the_host_A": 0.04, "guest_Bader_charge_e": -0.56}}], "at_the_interface": [{"form": "in place of Mo, 1.0 Å from the plane, towards the Ta (the roomiest site)", "r²SCAN": {"site_without_the_guest": {"neighbours": "4 Mo at a mean 2.96 Å and 7 Ta at a mean 2.81 Å", "Voronoi_volume_A3": 16.6}, "guest_off_that_site_A": 0.47, "guest_to_neighbours_A": {"Mo": [2.53, 2.53, 2.93, 2.93], "Ta": [2.6, 2.7, 2.7, 2.71, 2.71, 2.95, 3.06]}, "guest_Voronoi_volume_A3": 14.9, "largest_move_of_the_host_A": 0.39, "guest_Bader_charge_e": -1.02, "segregation_energy_eV": -0.97}}, {"form": "in place of Mo, 3.5 Å from the plane (the tightest site)", "r²SCAN": {"site_without_the_guest": {"neighbours": "14 Mo at a mean 2.90 Å", "Voronoi_volume_A3": 15.5}, "guest_to_neighbours_A": {"Mo": [2.72, 2.72, 2.73, 2.73, 2.74, 2.74, 2.74, 2.74, 3.08, 3.08, 3.1, 3.1, 3.12, 3.13]}, "guest_Voronoi_volume_A3": 15.5, "largest_move_of_the_host_A": 0.05, "guest_Bader_charge_e": -0.57, "segregation_energy_eV": -0.01}}, {"form": "in place of Mo, 3.5 Å from the plane", "r²SCAN": {"site_without_the_guest": {"neighbours": "14 Mo at a mean 2.91 Å", "Voronoi_volume_A3": 15.6}, "guest_to_neighbours_A": {"Mo": [2.71, 2.73, 2.74, 2.74, 2.74, 2.74, 2.74, 2.74, 3.09, 3.09, 3.11, 3.11, 3.12, 3.14]}, "guest_Voronoi_volume_A3": 15.5, "largest_move_of_the_host_A": 0.06, "guest_Bader_charge_e": -0.58, "segregation_energy_eV": 0.05}}], "lowest_form": {"segregation_energy_eV": {"r²SCAN": -0.97, "PBEsol": -0.78, "RPBE": -0.9}, "agreement": "The methods agree on the sign. In r²SCAN, PBEsol and RPBE the interface binds the guest. They span 0.19 eV, or 20% of the largest."}, "cohesion": {"method": "The cell is parted between its two materials by 13 Å of vacuum, with a dipole correction, and relaxed. The change in the work of separation is the guest's energy on the faces less that in its lowest form at the interface (Rice and Wang's measure), so a positive one strengthens it and a negative one embrittles it. This is ideal brittle parting, with no plasticity, and it matters only as far as the guest gathers there. r²SCAN relaxed 3 of the potential's forms on the faces. The two materials stay joined at the cell's second interface.", "lab_check": "This sort missed its lab check, of the sign of a guest's effect on adhesion. With the guest in the lowest form that counted on either face, r²SCAN (in some cases r²SCAN+rVV10) had the right sign in 12 of 13 cases where it lowers a measured adhesion, and in 6 of 11 where it raises one (3 of 11 before we found values on oxides' faces unsound, and stopped counting them). With the guest kept on the wire's face those were 9 of 13 and 9 of 11. Most of the measurements are loose, and a bare face can be far more reactive than a real one.", "doubts": ["Some of these results are doubtful; see the notes after them."], "with_the_guest_on_the_face_of_the_wire": {"form": "in place of Mo, in the outermost plane of the face of Mo, which is only of adatoms", "r²SCAN": {"site_without_the_guest": {"neighbours": "4 Mo at a mean 2.58 Å"}, "guest_to_neighbours_A": {"Mo": [2.42, 2.42, 2.76, 2.77]}, "largest_move_of_the_host_A": 0.08, "guest_Bader_charge_e": -0.37, "change_in_work_function_eV": 0.83, "segregation_energy_eV": -1.54}, "change_in_work_of_separation_eV_per_guest": {"r²SCAN": -0.57, "PBEsol": -0.7, "RPBE": -0.5}, "at_this_coverage": {"r²SCAN": {"J_m2": -0.14, "percent_of_the_clean_work": -2.7}}, "agreement": "The methods agree on the sign. In r²SCAN, PBEsol and RPBE it lowers the work of separation of the interface. They span 0.20 eV, or 29% of the largest."}, "with_the_guest_on_the_face_of_the_other_material": {"form": "1.5 Å beyond the outermost plane of the face of Ta, with one Mo site left empty on the other face", "r²SCAN": {"site_without_the_guest": {"neighbours": "4 Mo at a mean 2.58 Å"}, "guest_to_neighbours_A": {"Ta": [2.46, 2.46, 2.75, 2.75]}, "largest_move_of_the_host_A": 0.25, "guest_Bader_charge_e": -0.87, "change_in_work_function_eV": -0.03, "segregation_energy_eV": -1.44}, "change_in_work_of_separation_eV_per_guest": {"r²SCAN": -0.47, "PBEsol": -0.44, "RPBE": -0.34}, "at_this_coverage": {"r²SCAN": {"J_m2": -0.12, "percent_of_the_clean_work": -2.3}}, "agreement": "The methods agree on the sign. In r²SCAN, PBEsol and RPBE it lowers the work of this parting, which isn't the easiest. They span 0.13 eV, or 28% of the largest."}, "notes_on_the_results": {"doubts": ["The site that is left empty held a loosely bound atom. The value with the guest on the Ta includes that gain, while those of guests that leave no site empty don't."]}}, "structure": {"about": "The lowest form at the interface, relaxed in r²SCAN, in Å, from the guest outwards. The interface is normal to z.", "cell": [[8.186, 0.0, 0.0], [-2.729, 7.718, 0.0], [-0.627, 1.257, 22.919]], "atoms": "Si 0.00 0.00 0.00; Mo 0.91 1.29 -1.97; Mo -0.93 -1.32 -1.96; Ta 0.13 0.18 2.59; Ta 2.67 -0.06 0.37; Ta -0.95 2.50 0.37; Ta 1.03 -2.47 0.42; Ta -2.67 0.15 0.42; Mo 1.82 -1.30 -1.90; Mo -1.83 1.28 -1.90; Ta -1.68 -2.38 0.47; Ta 1.75 2.47 0.46; Ta -2.67 -0.88 2.94; Ta 0.05 -2.84 2.94; Mo -0.03 -0.04 -4.15; Mo 3.62 1.28 -1.90; Ta 0.14 3.19 2.87; Ta -2.44 2.00 2.91; Mo -0.02 -3.86 -1.89; Ta 2.98 1.21 2.87; Ta 2.71 -1.65 2.92; Ta 3.77 -2.61 0.46; Ta -3.72 2.69 0.46; Mo 2.70 -0.05 -4.13; Mo -0.95 2.54 -4.13; Mo 0.87 -2.63 -4.13; Mo -2.77 -0.05 -4.13; Mo 4.55 -1.31 -1.90; Mo 2.72 -3.88 -1.91; Mo 1.79 2.54 -4.15; Mo -1.86 -2.63 -4.14; Ta -1.12 1.17 5.13; Ta 1.51 -0.70 5.13; Ta -1.19 -1.70 5.19; Ta 1.55 2.19 5.17; Mo 3.60 -2.62 -4.11; Mo -3.67 2.52 -4.11; Ta -3.91 0.27 5.18; Mo 0.86 1.21 -6.36; Mo -0.97 -1.36 -6.36; Ta -1.20 4.08 5.17; Mo 1.77 -1.36 -6.36; Mo -1.88 1.22 -6.36; Mo 5.45 -3.87 -1.91; Ta 4.23 -2.64 5.19; Ta -3.92 3.13 5.17; Ta -5.36 4.01 2.85; Mo 3.58 1.21 -6.35; Ta 0.35 0.21 7.44; Mo -0.06 -3.93 -6.35; Ta -2.43 -0.57 7.46; Mo 4.49 -1.36 -6.35; Ta 0.14 -2.68 7.46; Mo 2.67 -3.93 -6.35; Ta 0.16 3.09 7.46; Ta 3.00 1.38 7.46; Ta 2.95 -1.63 7.45; Ta -2.51 2.24 7.49; Mo -0.08 -0.10 -8.59; Mo -0.99 2.47 -8.58; Mo 2.65 -0.11 -8.59; Mo -2.81 -0.11 -8.58; Mo 0.83 -2.68 -8.59; Mo 1.74 2.46 -8.59; Mo -1.90 -2.68 -8.59; Mo 5.40 -3.93 -6.35; Mo -3.71 2.46 -8.59; Mo 3.56 -2.68 -8.60; Mo -0.83 1.13 9.81; Mo 0.14 -1.42 9.89; Ta -5.37 4.25 7.44; Mo 1.90 1.07 9.89; Mo -2.56 -1.56 9.89; Mo -3.51 1.05 9.86; Mo 2.88 -1.48 10.04; Mo 1.13 3.66 9.89; Mo -1.64 3.68 9.86; Mo 0.80 1.16 -10.80; Mo -1.02 -1.41 -10.80; Mo 1.68 -1.39 -10.81; Mo -1.91 1.15 -10.83; Mo -4.32 3.60 9.81; Mo 3.55 1.14 -10.80; Mo -0.08 -3.99 -10.80; Mo 4.45 -1.42 -10.81; Mo 2.63 -3.99 -10.80; Mo 5.40 -4.02 -10.82"}, "notes_on_the_results": {"doubts": ["One added Mo atom has entered the first layer of Ta, so this interface isn't quite sharp, and further mixing wasn't tried."]}, "run_times": ["relaxations with the learned potential PET-MAD, which propose the guest's sites, 3 runs (87 to 128 atoms): 60 to 124 s each on 16 vCPUs (AMD EPYC, Intel Xeon).", "r²SCAN relaxation, 17 runs (87 to 129 atoms): 150 to 867 s each on 8 vCPUs (AMD EPYC, Intel Xeon).", "r²SCAN single point, with a search for lower electronic states, in the DFT code, 3 runs (87 to 128 atoms): 340 to 2,379 s each on 16 vCPUs (AMD EPYC, Intel Xeon, Intel Xeon 6975P-C).", "r²SCAN single point, with a search for lower electronic states, in the DFT code, 2 runs (87 to 128 atoms): 38 to 54 s each on one H200.", "PBEsol stresses of the perfect crystal, for its lattice, in the DFT code (1 atoms): 5 s on 16 vCPUs (AMD EPYC).", "PBEsol single point, with a search for lower electronic states, in the DFT code (128 atoms): 25 s on one H200.", "PBEsol single point, with a search for lower electronic states, in the DFT code (128 atoms): 144 s on 16 vCPUs (AMD EPYC).", "RPBE stresses of the perfect crystal, for its lattice, in the DFT code (1 atoms): 4 s on 16 vCPUs (AMD EPYC).", "RPBE single point, with a search for lower electronic states, in the DFT code (128 atoms): 19 s on one H200.", "RPBE single point, with a search for lower electronic states, in the DFT code (128 atoms): 100 s on 16 vCPUs (AMD EPYC).", "r²SCAN single point, with a search for lower electronic states, in the DFT code, 7 runs (87 atoms): 638 to 1,218 s each on 8 vCPUs (AMD EPYC).", "PBEsol single point, with a search for lower electronic states, in the DFT code, 5 runs (87 atoms): 479 to 770 s each on 8 vCPUs (AMD EPYC, Intel Xeon).", "RPBE single point, with a search for lower electronic states, in the DFT code, 5 runs (87 atoms): 315 to 693 s each on 8 vCPUs (AMD EPYC, Intel Xeon).", "r²SCAN single point, with a search for lower electronic states, in the DFT code, in which at least one calculation stopped for want of memory, 3 runs (87 atoms): 1,257 to 3,577 s each on 8 vCPUs (AMD EPYC)."]}